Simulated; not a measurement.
{"formula": "Ba2Sn3O8", "space_group": "C2/m", "property": "point defect", "of": {"defect": "Sb on Sn's site", "site": ["Sn", "2a", 0, 0, 0]}, "method": {"name": "r²SCAN supercell at one k-point, searched from several starting structures in PBEsol, relaxed in VASP, given its energies by single points in our DFT code, corrected for its size, and set against HSE06's band edges", "program": "VASP 6.6.1 for the supercells' structures, with our DFT code for their energies, our DFT code for the band edges and the permittivity, and pydefect 0.10.1 for the correction", "known_error": "Twenty donors' levels were 0.15 eV from measured ones on average, but the seven deeper than 0.1 eV were 0.4 off and the worst 1.4; formation energies were 0.5 eV off for Schottky and Frenkel pairs, nearly all in halides, and a like calculation of neutral oxygen vacancies was 0.8 eV off. All those tests but the oxygen vacancies' had VASP's energies for the supercells, and not our DFT code's. The cells weren't relaxed again in our DFT code, which would usually change the energies only slightly."}, "notes": ["Charges from +1 to −1 were calculated, in a supercell of 65 atoms whose images lie 10.2 Å apart. There, at one mean-value k-point, away from Γ, VASP relaxed twelve defect structures with PBEsol, and then, with r²SCAN, the best at each charge that the defect held. A relaxation stops, often at its first step in the second functional, once it is predicted to gain under 4 meV more in the first or 8 meV in the second, and that gain is counted. One that runs out of steps may have up to 50 meV left. The size correction (after Kumagai and Oba) uses a static permittivity of 9.3 to 10.4 by axis. Of two sites it is on the one that is lowest at a charge of +1, by 0.13 eV in PBEsol. Its other charges were started only there, and on another site its levels may differ.", "The remaining notes are on the crystal's structure and ground state.", "The gap in r²SCAN is typically 20 to 30% too narrow, by our tests."], "caution": "Some of these results are doubtful; see the notes after them.", "values": {"host_band_gap_eV": 3.87, "stable_charges": [1, 0], "further_charges_may_be_stable": true, "transition_levels": [{"charges": "+1/0", "above_valence_band_eV": null, "below_conduction_band_eV": null}], "formation_energy_with_fermi_level_at_valence_band_top_eV": {"+1": -2.85, "0": null, "-1": 5.15}, "formation_energy_with_fermi_level_in_mid_gap_eV": -0.91, "growth_for_these_energies": {"favours_the_defect": "most", "chemical_potentials_from_elements_at_0_K_eV": {"Sb": 0.0, "Sn": -0.82}, "in_equilibrium_with": ["the phases into which the crystal would decompose, in its place", "solid SnO₂ from the Materials Project", "solid BaSnO₃ from the Materials Project", "solid BaSb₂O₄ (structure by analogy)", "solid BaSb₂O₆ from the Materials Project"]}, "unpaired_electrons": {"+1": 0, "0": 1}}, "structure": {"cell": {"a": 12.628, "b": 6.49, "c": 5.475, "beta": 110.01}, "sites": [["Ba", "4i", 0.2822, 0, 0.832], ["Sn", "2a", 0, 0, 0], ["Sn", "4h", 0, 0.2594, 0.5], ["O", "4i", 0.0914, 0, 0.4031], ["O", "4i", 0.3966, 0, 0.5215], ["O", "8j", 0.0929, 0.2169, 0.8853]], "relaxed_in": "r²SCAN", "starting_structure": "a calculated one, made by putting other elements into a structure from the Materials Project or the Crystallography Open Database and relaxing it with the learned potential PET-OMat"}, "ground_state": {"method": "r²SCAN", "program": "our DFT code", "energy_above_hull_meV_per_atom": 46, "magnetic_order": "none"}, "notes_on_the_results": {"notes": ["Aligned by the mean electrostatic potential, HSE06's valence-band top lies 0.79 eV below r²SCAN's, and its conduction-band bottom 0.24 eV above r²SCAN's, whose gap is 2.83 eV with the supercell's settings. These values leave out spin–orbit coupling, which hardly changes the ground state's gap. Unless it is said below, a deep level stays put while those edges move, so its depth changes by that edge's shift.", "The formation energies and levels are from single points in our DFT code with r²SCAN, at the same k-point, on the structures that VASP relaxed: the perfect cell's and the defect's at charges of +1 and −1, and also as the trapped electron distorts it. The elements' energies are our DFT code's too, as the chemical potentials are. The structures, the spins, the orbitals that decide which states count and the relaxation that follows a capture are VASP's. So are r²SCAN's own gap and band edges above.", "It isn't known whether the defect can turn negative.", "At a charge of +1, it has 6 O at 1.98 to 2.04 Å, where Sn had 6 O at 2.06 to 2.11 Å. At a charge of 0 the defect has the localised electron. 32% of its orbital is on one Sn, with 36% in all on five O nearby. The Sn's 6 bonds to O, of 2.04 to 2.25 Å, lengthen by between 0.04 and 0.32 Å.", "At a charge of −1 it or the atoms near it can rearrange, but the best such structure that was found misses being stable by 0.45 eV where it comes nearest: it has 6 O at 2.11 to 2.40 Å, where Sn had 6 O at 2.06 to 2.11 Å.", "These energies put the crystal 46 meV per atom above its competing phases of other formulas, so it is taken as level with them, which narrows the chemical potentials' range or fixes them.", "The following capture's numbers are only for information, and aren't settled, since the energy of one of its two charges isn't. At a charge of 0 the defect can capture a hole from the valence-band top, which frees 3.68 eV. The atoms then move, by 2.9 amu^½ Å in mass-weighted distance, and give 1.07 eV to phonons, so the emission peaks at 2.61 eV. Of that relaxation, 0.31 eV is the correction for the cell's size, mostly for the ions' polarisation beyond it. The motion and its forces are only those within the cell. By the forces that set off that motion, the phonons' mean energy is 52 meV, and so the Huang–Rhys factor is 21. That makes the band 0.55 eV wide at half its height in the cold, and 0.63 eV at 300 K. The two states' parabolas cross 1.6 eV up, which is the classical barrier to capture without light. Any error in HSE06's gap passes into these energies.", "At a charge of −1 the extra electrons spread widely from each of the search's usual starting structures that settled in PBEsol, whose conduction band lies too low. So four distorted starting structures were relaxed again at a k-point where that band lies 0.63 eV higher. The lowest structure that kept those electrons localised was relaxed in r²SCAN at the usual k-point, and kept them there too.", "At a charge of 0 the electron is loosely trapped. In our tests such ones came out up to 1.1 eV deeper than in HSE06, so that charge's energy and levels aren't settled.", "These numbers aren't settled, and are only for information. With the Fermi level at the valence-band top, the formation energy came out at 0.83 eV at a charge of 0. A localised carrier's energy is from an orbital of the distorted cell without it, and moves with its band edge from r²SCAN to HSE06. Counted from the valence-band top, the runs put the level (+1/0) at 3.68 eV.", "O₂ is taken as no richer than at 1000 K and 1 bar, and all else is at 0 K. With the Fermi level less than 2.85 eV above the valence-band top its energy is below zero, so it would form until it had pushed the Fermi level back.", "Only the nearest neighbours are listed, so longer bonds may be left out. HSE06 often makes so wide a gap too narrow, by a few tenths of an eV or, in the widest, by over 2 eV, so levels may lie further from one edge or both than is given, and one just inside the true gap may be missed. The edges' error also passes into the formation energies of charged states, and of those with a shallow or localised carrier."]}, "run_times": {"this_property": ["Our DFT code, r²SCAN single point, 5 runs: from 6 s (13 atoms, 48 k-points) to 22 s (65 atoms, 1 k-point, charged cell) on 4 vCPUs, summing to 83 s.", "Our DFT code, HSE06 single point with band energies (13 atoms, 48 k-points, bands at 3 k-points): 82 s on 16 vCPUs (AMD EPYC).", "Our DFT code, r²SCAN single point with band energies, 2 runs (13 atoms, 100 k-points): 12 s (bands at 15 k-points) and 16 s (bands at 4 k-points) on 4 vCPUs.", "Our DFT code, r²SCAN DFPT Γ-point phonons, permittivity and Born charges with their ground state (13 atoms, 48 k-points, further k-points of its own for the field's response): 29 s on 16 vCPUs (AMD EPYC).", "pydefect, finite-size charge corrections, 19 runs: 2 to 4 s each on 4 vCPUs (AMD EPYC), summing to 46 s.", "Its runs, timed or not, include those on the perfect crystal, and any on an element, but not those behind its hull of competing phases."]}}